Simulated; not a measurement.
{"formula": "Be2SnGeAs4", "space_group": "I-4", "property": "Seebeck coefficient against doping and temperature", "of": {"carriers": "electrons"}, "method": {"name": "Boltzmann equation at a constant relaxation time, on r²SCAN's bands with spin–orbit coupling", "program": "The DFT code and BoltzTraP2 26.3.1", "known_error": "In our tests on 18 doped crystals with gaps under 1 eV in r²SCAN, it missed 76 measured coefficients by 24 μV/K in the median, and nine in ten by under 100."}, "notes": ["BoltzTraP2 interpolated the bands from 424 k-points that symmetry leaves distinct, and misses further points near the edges by about 1 meV.", "Each mass is that of one parabolic band with as many electrons and the same conductivity or Seebeck coefficient. Those are of the electrons alone, and count the undoped crystal's own among them.", "The values without an axis are for grains of all orientations side by side.", "While one sign of carrier conducts, the coefficient depends on how the relaxation time changes with energy, and not on its length. The second set of values has scattering in proportion to the density of states, which in doped crystals missed measurements by more, nearly always falling short, and sometimes had the wrong sign.", "Doping only moves the Fermi level in the static crystal's bands, which is crude at 10²¹ per cm³. Phonon drag and polarons are left out, and whether the crystal can be so doped or so heated isn't calculated.", "The remaining notes are on the crystal's structure and ground state.", "With spin–orbit coupling a gap in r²SCAN is usually too narrow, so it needn't be nearer the real one than the gap without."], "caution": "Some of these results are doubtful; see the notes after them.", "structure": {"cell": {"a": 5.509, "c": 11.079}, "sites": [["Be", "2a", 0, 0, 0], ["Be", "2c", 0, 0.5, 0.25], ["Sn", "2b", 0, 0, 0.5], ["Ge", "2d", 0, 0.5, 0.75], ["As", "8g", 0.21, 0.2363, 0.1298]], "relaxed_in": "r²SCAN", "starting_structure": "a calculated one from the Open Quantum Materials Database"}, "values": {"net_doping_per_cm3": [1e+18, 1e+19, 1e+20, 1e+21], "seebeck_coefficient_microvolt_per_K": {"300 K": [-453, -263, -112, -40], "600 K": [-568, -372, -193, -83], "900 K": [-501, -444, -258, -124]}, "seebeck_coefficient_with_scattering_by_density_of_states_microvolt_per_K": {"300 K": [-373, -188, -62, -3], "600 K": [-483, -289, -119, -14], "900 K": [-347, -349, -167, -36]}, "seebeck_coefficient_by_axis_microvolt_per_K": {"a": {"300 K": [-453, -262, -109, -40], "600 K": [-566, -370, -190, -84], "900 K": [-520, -442, -256, -125]}, "c": {"300 K": [-452, -264, -128, -37], "600 K": [-581, -386, -206, -79], "900 K": [-407, -452, -265, -120]}}, "conductivity_over_relaxation_time_1e18_per_ohm_m_s": {"300 K": [0.076, 0.75, 7.0, 52], "600 K": [0.069, 0.68, 6.5, 51], "900 K": [0.075, 0.62, 6.0, 49]}, "conductivity_over_relaxation_time_by_axis_1e18_per_ohm_m_s": {"a": {"300 K": [0.098, 0.97, 8.9, 64], "600 K": [0.088, 0.87, 8.3, 63], "900 K": [0.094, 0.78, 7.5, 61]}, "c": {"300 K": [0.032, 0.31, 3.0, 27], "600 K": [0.031, 0.31, 3.1, 26], "900 K": [0.039, 0.29, 2.9, 25]}}, "undoped_seebeck_coefficient_microvolt_per_K": {"600 K": 1, "900 K": 10}, "undoped_seebeck_coefficient_with_scattering_by_density_of_states_microvolt_per_K": {"600 K": 278, "900 K": 169}, "undoped_seebeck_coefficient_by_axis_microvolt_per_K": {"a": {"600 K": -87, "900 K": -56}, "c": {"600 K": 307, "900 K": 230}}, "undoped_conductivity_over_relaxation_time_1e18_per_ohm_m_s": {"600 K": 0.0014, "900 K": 0.044}, "undoped_conductivity_over_relaxation_time_by_axis_1e18_per_ohm_m_s": {"a": {"600 K": 0.0016, "900 K": 0.05}, "c": {"600 K": 0.00091, "900 K": 0.03}}, "undoped_carriers_of_each_sign_per_cm3": {"600 K": 9600000000000000.0, "900 K": 3.4e+17}, "fermi_level_above_the_conduction_band_bottom_eV": {"300 K": [-0.07, 0.0, 0.1, 0.33], "600 K": [-0.2, -0.08, 0.06, 0.32], "900 K": [-0.35, -0.18, 0.01, 0.29]}, "conductivity_mass_in_electron_masses": {"300 K": [0.37, 0.38, 0.4, 0.54], "600 K": [0.41, 0.41, 0.43, 0.55], "900 K": [0.46, 0.46, 0.47, 0.57]}, "seebeck_mass_in_electron_masses": {"300 K": [0.73, 0.75, 0.89, 1.3], "600 K": [0.89, 0.9, 0.97, 1.5], "900 K": [1.1, 1.1, 1.1, 1.6]}, "highest_power_factor_over_relaxation_time_1e10_W_per_m_K2_s": {"300 K": 8.8, "600 K": 35, "900 K": 76}, "doping_at_that_power_factor_per_cm3": {"300 K": 1e+20, "600 K": 1e+21, "900 K": 1e+21}, "seebeck_coefficient_at_that_power_factor_microvolt_per_K": {"300 K": -102, "600 K": -83, "900 K": -124}, "with_a_coefficient_of_at_least_100_microvolt_per_K": {"highest_power_factor_over_relaxation_time_1e10_W_per_m_K2_s": {"600 K": 31}, "doping_at_that_power_factor_per_cm3": {"600 K": 5e+20}, "seebeck_coefficient_at_that_power_factor_microvolt_per_K": {"600 K": -101}}, "gap_of_these_bands_eV": 0.84}, "ground_state": {"method": "r²SCAN", "program": "dft", "energy_above_hull_meV_per_atom": 11, "magnetic_order": "none"}, "notes_on_the_results": {"notes": ["The undoped crystal's own electrons and holes change the coefficient by 10 μV/K or more up to 10¹⁸ per cm³ at 900 K, and the second set's often at heavier doping and lower temperature too. Those values hang on the gap, and on giving electrons and holes the same relaxation time. r²SCAN usually makes a gap too narrow. HSE06 gives these bands a gap of 1.19 eV.", "The bands have a gap of 0.84 eV, against a gap of 0.94 eV without spin–orbit coupling.", "Within 0.3 eV of their bottom, the conduction bands have minima at a point near k = (0, 0, 0.83) (2 valleys) and at the zone-boundary point k = (0.5, 0.5, 0) (2 valleys, 0.04 eV higher). Here k is in the reciprocal axes of the conventional cell. Valleys with a barrier of under 15 meV between them count as one.", "The undoped values hang on the gap, and the coefficient above all on the assumption that electrons and holes have the same relaxation time. At 600 K they hold only for a perfect crystal, since a real one's defects can outnumber so few carriers. At 300 K the gap is too wide for the sums to give them.", "The highest power factor is sought among the dopings of 10¹⁷ to 10²¹ per cm³ that give the coefficient the carriers' own sign, and leave the Fermi level within 0.5 eV of the gap. At 600 and 900 K it is still rising at one of those limits. At 600 K its coefficient is under 100 μV/K in size, so the carriers' own conduction of heat would leave a poor thermoelectric.", "The remaining notes are on the crystal's structure and ground state.", "At its size, the gap in r²SCAN is typically 20 to 40% too narrow, by our tests, and can be under half the real one."]}, "run_times": {"this_property": ["r²SCAN+SOC single point with band energies, 4 runs (8 atoms, 128 k-points): from 17 s (bands at 35 k-points) to 54 s (bands at 216 k-points) on 16 vCPUs (AMD EPYC), summing to 2.4 min.", "BoltzTraP2, band interpolation and Boltzmann transport (8 atoms, 16 bands, 424 irreducible k-points): 23 s on 4 vCPUs (AMD EPYC).", "BoltzTraP2, band interpolation and search for valleys (8 atoms, 16 bands, 424 irreducible k-points): 25 s on 4 vCPUs (AMD EPYC).", "Together these used 41 vCPU-minutes."]}}